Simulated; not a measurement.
{"step": "CH3CHCH* → CH3CCH* + H*", "face": "CoSi₂(111)", "about": "Part of a network of reactions for the thermal atomic layer deposition of CoSi2 on itself. The slab was cut from the crystal at rev-vdW-DF2's lattice (a = 5.349 Å), and is 10.7 Å thick, with its lowest 50% of atoms held and Si outermost. In rev-vdW-DF2 it had the lowest surface energy of 18 endings of 9 low-index faces that aren't polar, each in its smallest cell, at chemical potentials midway between those of the film's equilibria with its two neighbouring solids. In rev-vdW-DF2's tests of this slab with Cl, CO and an adatom, a finer k-mesh than the energies' moved an energy of adsorption by up to 0.02 eV (1.6%), a wider cell (where the site was the same) by 0.01 eV (1.2%), and more held layers by 0.09 eV (7.5%), where the percentages are of those energies' mean size.", "method": "Plane-wave PAW DFT in our DFT code. rev-vdW-DF2 made the structures and vibrations, from starts that learned potentials proposed, and r²SCAN+rVV10, optB88-vdW and RPBE are single points on those structures. optB88-vdW is close kin to rev-vdW-DF2, so their agreement shows little, and RPBE has no dispersion, so it binds large fragments too weakly. A star marks what is adsorbed. Each fragment is alone in its cell on a clean face, where a film that grows is crowded and rough. Energies are electronic, with no zero-point energy unless they say so. The slab is Co36Si72, with its lowest 54 atoms held, in a cell of 1.12 nm² by 27.5 Å, with a dipole correction. Its k-mesh is 2×2 shifted for structures and 3×3 shifted for energies, which are extrapolated from a Gaussian smearing of 0.2 eV. Each energy had a search for lower electronic states. rev-vdW-DF2's also tested for a magnet, and the other methods have spin only where it found one. Wavenumbers are with the slab held still, so by the reduced mass the stretch of a bond to one of its atoms is too low, by up to about half where that atom is much the lighter. Reactants and products are each at their lowest found, and apart, from runs that aren't among those timed here. Atoms count as bonded within 1.22 times the sum of their covalent radii plus 0.1 Å, and hollows of different stacking aren't told apart.", "search": "The learned potential PET-MAD began 18 scans and 40 guesses with the bonds half made, and refined the lowest, which it also tried at 24 other places. Another learned potential climbed from 32 copies of the lowest tops. DFT tried 1 of the lowest paths, and a lower one may exist. Moves between sites and conformers are taken to be faster than the step. One calculator jumped between all these structures, which is the likely cause of any warning on its trajectory's energy.", "known_errors": ["Against 15 barriers of small molecules on Ru, Rh, Ir and NiAl, derived from measurements (three are those of functionals that match molecular beams, one of them RPBE), the mean absolute error was 0.41 eV (46% of the mean size) in rev-vdW-DF2, 0.50 (55%) in r²SCAN+rVV10, 0.35 (39%) in optB88-vdW and 0.16 (18%) in RPBE. On average rev-vdW-DF2 put the 7 from the gas 0.56 eV (77%) too low, the 5 splittings on the surface 0.29 eV (31%) too low and the 3 recombinations 0.28 eV (22%) too high. In rev-vdW-DF2, 29 differences between them of over 0.2 eV (0.87 on average) were 58% off, and 86% had the right sign. So rev-vdW-DF2 missed our pass mark (0.2 eV and 25%, with differences under 50% off and 85% right in sign). RPBE met it. Trends between faces are barely tested. No measured case had a halogen, a precursor or a large ligand, or was on Mo or a silicide.", "A random 162 steps were searched again on PET-MAD alone, about three times as hard and from another seed. In rev-vdW-DF2 its top was over 0.1 eV lower (about 14% of a typical barrier) in 24, and that much higher in 11. Only 10 of the lower ones were converged saddles that lead to the products, and those were at most 0.5 eV lower.", "As a test of the program alone, VASP made r²SCAN+rVV10 single points on the same structures for 1099 steps of smaller fragments without spin. Its barriers differed from our DFT code's by a mean 0.004 eV (0.6% of their mean size), and by at most 0.03."], "outcome": "The top is a saddle that was converged on DFT's forces, with a negative curvature along its mode. DFT relaxations from its two sides gave the structures before and after it. Those could stop at 0.05 eV/Å, so either may be a shelf and no true minimum.", "top_above_the_reactants_eV": {"rev-vdW-DF2": 0.99, "r²SCAN+rVV10": 0.94, "optB88-vdW": 1.06, "RPBE": 1.04, "range": "0.12 eV, 12% of their mean size (0.12 eV without RPBE)"}, "reaction_energy_eV": {"rev-vdW-DF2": -0.08, "r²SCAN+rVV10": -0.18, "optB88-vdW": -0.06, "RPBE": -0.02, "range": "0.16 eV, of values near zero (0.12 eV without RPBE)", "signs": "too near zero to tell"}, "rates": {"about": "By transition-state theory, at kT/h over the highest in free energy of the top and the two sides, with no tunnelling, diffusion or count of equivalent paths. Where two fragments meet, a constant is per site, and is to be multiplied by both coverages. The adsorbate's atoms vibrate harmonically on a rigid slab, with imaginary modes and those under 50 cm⁻¹ raised to that, which understates the entropy of what is loosely bound.", "°C": [200, 300, 400], "forward": {"rev-vdW-DF2_zero_point_change_to_the_top_eV": -0.18, "rev-vdW-DF2_prefactor_over_the_top_at_300_°C_per_s": "7.7e+12", "log10_rate_constant_per_s": {"rev-vdW-DF2": [4.1, 5.7, 6.8], "r²SCAN+rVV10": [4.7, 6.2, 7.2], "optB88-vdW": [3.4, 5.1, 6.3], "RPBE": [3.6, 5.3, 6.5], "range": [1.3, 1.1, 0.9], "range_without_RPBE": [1.3, 1.1, 0.9]}}, "backward": {"rev-vdW-DF2_zero_point_change_to_the_top_eV": -0.05, "rev-vdW-DF2_prefactor_over_the_top_at_300_°C_per_s": "1.7e+13", "log10_rate_constant_per_s": {"rev-vdW-DF2": [2.3, 4.3, 5.6], "r²SCAN+rVV10": [1.8, 3.8, 5.3], "optB88-vdW": [1.7, 3.8, 5.2], "RPBE": [2.4, 4.4, 5.7], "range": [0.7, 0.6, 0.5], "range_without_RPBE": [0.6, 0.5, 0.4]}}}, "in_rev-vdW-DF2": {"apart": {"CH3CHCH*": "C to 1 Co and 1 Si; C to 1 Co", "CH3CCH*": "C to 1 Co and 1 Si (×2)", "H*": "H to 1 Co and 1 Si"}, "along_the_path": {"before": {"eV_against_the_top_on_the_structures_mesh": -1.02, "parting_C3–H4_Å": 1.1, "bonded": "C to 1 Co and 1 Si; C to 1 Co"}, "top": {"eV_against_the_top_on_the_structures_mesh": 0.0, "parting_C3–H4_Å": 1.58, "bonded": "C to 1 Co and 1 Si (×2); H to 1 Si"}, "after": {"eV_against_the_top_on_the_structures_mesh": -0.95, "parting_C3–H4_Å": 2.75, "bonded": "C to 1 Co and 1 Si (×2); H to 1 Co and 1 Si"}}, "at_the_top": {"bonds_to_the_slab_Å": {"C1–Si(s)": [1.87], "C1–Co(s)": [2.06], "C3–Si(s)": [1.97], "C3–Co(s)": [2.17], "H4–Si(s)": [1.72]}, "own_bonds_Å": {"C1–H2": 1.1, "C1–C3": 1.41, "C3–C5": 1.52, "C5–H6": 1.1, "C5–H7": 1.1, "C5–H8": 1.1}, "bader_charge_e": -1.37, "bader_charges_e": {"C1": -0.78, "H2": 0.05, "C3": -0.59, "H4": -0.13, "C5": 0.02, "H6": 0.02, "H7": 0.03, "H8": 0.02}, "work_function_eV": {"clean": 5.15, "with_it": 4.58}, "d_band_centre_of_the_bonded_atoms_when_clean_eV": -1.26, "largest_move_of_a_slab_atom_Å": 0.2, "wavenumbers_cm-1": "1270i 91 108 206 285 304 394 449 656 797 840 938 998 1028 1164 1261 1352 1387 1420 1427 2924 2949 2989 3014", "structure_Å": "C1 0.00 0.00 1.31; H2 -0.44 0.62 2.10; C3 1.40 -0.15 1.38; H4 1.88 -1.61 1.01; C5 2.15 0.45 2.56; H6 3.10 -0.09 2.75; H7 2.41 1.50 2.35; H8 1.53 0.41 3.47; Co(s) 0.72 0.64 -0.52; Si(s) -1.24 -0.63 0.05; Si(s) 2.62 -0.54 -0.12"}}, "run_times": ["a search for a fragment's poses with the learned potential PET-MAD (116 atoms): 626 s on 16 vCPUs (AMD EPYC).", "a search for a step's saddles with the learned potential PET-MAD (116 atoms): 2,740 s on 16 vCPUs (AMD EPYC).", "rev-vdW-DF2 search for a saddle and its ends in our DFT code, with the learned potential PET-MAD choosing the steps (116 atoms): 584 s on 16 vCPUs (AMD EPYC).", "rev-vdW-DF2 relaxation of a slab in our DFT code (108 atoms): 32 s on 16 vCPUs (AMD EPYC).", "rev-vdW-DF2 single point on a slab in our DFT code, with a search for lower electronic states, 3 runs (108 to 116 atoms): 19 to 377 s each on 16 vCPUs (AMD EPYC).", "r²SCAN+rVV10 single point on a slab in our DFT code, with a search for lower electronic states, 2 runs (108 to 116 atoms): 115 to 209 s each on 16 vCPUs (AMD EPYC).", "optB88-vdW single point on a slab in our DFT code, with a search for lower electronic states, 2 runs (108 to 116 atoms): 45 to 83 s each on 16 vCPUs (AMD EPYC).", "RPBE single point on a slab in our DFT code, with a search for lower electronic states, 2 runs (108 to 116 atoms): 34 to 58 s each on 16 vCPUs (AMD EPYC).", "searches for saddles and their ends with a learned potential, and not DFT (116 atoms): 23 s on one shared H100.", "rev-vdW-DF2 force constants of an adsorbate by finite differences in our DFT code, 2 runs (116 atoms): 485 to 547 s each on 16 vCPUs (AMD EPYC)."]}